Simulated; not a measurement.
{"material": "Pt(001) on CaF₂(110) (fluorite structure)", "family": "metal films on oxides and halides", "design": {"metal": "Pt(001)", "substrate": "CaF2(110)"}, "interface": "Pt(001) on CaF₂(110) (fluorite structure)", "metal_structure": "fcc", "model": "A clean film on a clean face, at 0 K. It is strained to a common cell with at least six of its atoms to a layer, and never to a smaller one or a multiple of that, even where the two lattices match, so it usually meets the face at many different sites. The work of adhesion is the work to part them, or twice the metal's surface energy if that is less. The contact angle follows from it by the Young–Dupré equation.", "method": "r²SCAN+rVV10 with PAW at 450 eV, in the DFT code. The learned potential PET-MAD searched for the face's reconstruction and the film's placing, and DFT relaxed the lowest that it found, with the ceramic's lower half held and the film's outer layers rigid. There is no dipole correction. Each material's crystal and surface energy, and an insulator's band edges, were calculated once beforehand, and aren't among this design's timed runs.", "check_against_measurements": {"summary": "The work of adhesion was compared with published wetting, mostly read at second hand (Harding 1970, Ogino 1973, Li 1992, Gladkikh 2015, and others). Nearly all is of liquid drops, whose works were divided by 0.78, the median ratio of the liquids' measured tensions to the calculated surface energies. On 46 pairs, changes were 0.73 J/m² off, against 0.84 for predicting none, but changes of substrate alone were no better than predicting none, and Fe, Co and Ni on silica came out about 1 J/m² too low. So the least change is supported only for a change of metal. A single contact angle, fitted to all pairs, does better, at 0.60. Pairs that reacted in the laboratory were left out, though some are allowed here, such as Ti on MgO. The angle was not scored, and the height and the barrier are unchecked. Three pairs that were found later, on Y₂O₃ and BaTiO₃, were missed by 0.4 to 0.6 J/m², and leave those figures nearly as they are. Only 16 of the listed crystals were compared, so the rest are unchecked, as are films of Sb, Bi and compounds.", "properties": {"work of adhesion": {"bar": "missed, with an error in a change of 0.73 J/m² where at most 0.45 was allowed, and 73% of signs right where 80% were needed", "least_change_taken_as_resolved": "0.8 J/m²"}}, "failed": {"a work of adhesion's change between two substrates": "an error in a change of 0.68 J/m², against a bar of 0.45 and 0.60 for predicting no change"}}, "work_of_adhesion_J_per_m2": 0.64, "work_to_part_J_per_m2": 0.64, "work_to_part_before_sides_relax_J_per_m2": 0.68, "work_to_part_by_PET_MAD_J_per_m2": 0.29, "given_back_as_sides_relax_J_per_m2": {"film": 0.02, "ceramic": 0.02}, "contact_angle_degrees": 138, "metal_surface_energy_J_per_m2": 2.5, "ceramic_surface_energy_mean_of_both_faces_J_per_m2": 0.86, "first_layer_above_highest_ceramic_atom_angstrom": 2.54, "first_layer_to_nearest_ceramic_atom": {"Pt–F": {"least_angstrom": 2.47, "mean_angstrom": 2.85, "film_atoms": 8, "film_atoms_near_the_least": 4, "near_means_within_angstrom": 0.35}, "Pt–Ca": {"least_angstrom": 3.16, "mean_angstrom": 3.25, "film_atoms": 8, "film_atoms_near_the_least": 8, "near_means_within_angstrom": 0.35}}, "in_the_top_angstrom_of_a_cell_of_the_bare_face": "2 F and 1 Ca", "area_angstrom2": 62.2, "film_principal_strains": [0.0347, -0.0244], "angle_as_laid_between_film_shortest_in_plane_bond_and_face_shortest_repeat_degrees": 0.0, "k_mesh": [5, 2, 1], "electron_barrier_with_HSE06_edges_eV": 5.36, "ceramic_HSE06_gap_on_its_mesh_eV": 9.53, "barrier_range_over_the_middle_atoms_eV": 0.21, "barrier_definition": "The bulk's HSE06 conduction edge, lined up on the electrostatic potential at the slab's middle atoms, less the slab's r²SCAN+rVV10 Fermi level. The range is the span of those atoms' line-ups. That span is between single sites of a thin, relaxed slab, and isn't the mean's error. In 173 test designs the innermost atoms alone moved the mean by at most about 0.25 eV.", "bulk_HSE06_and_r2SCAN_edges_seconds_on_16_CPUs": 4, "structure_relaxed_by_PET_MAD": {"cell_angstrom": [[0.0, 5.416, 0.0], [-11.489, 0.0, 0.0], [0.0, 0.0, 27.221]], "elements": ["F", "F", "F", "F", "F", "F", "Ca", "Ca", "Ca", "F", "F", "F", "F", "F", "F", "Ca", "Ca", "Ca", "F", "F", "F", "F", "F", "F", "Ca", "Ca", "Ca", "F", "F", "F", "F", "F", "F", "Ca", "Ca", "Ca", "F", "F", "F", "F", "F", "F", "Ca", "Ca", "Ca", "Pt", "Pt", "Pt", "Pt", "Pt", "Pt", "Pt", "Pt", "Pt", "Pt", "Pt", "Pt", "Pt", "Pt", "Pt", "Pt", "Pt", "Pt", "Pt", "Pt", "Pt", "Pt", "Pt", "Pt", "Pt", "Pt", "Pt", "Pt", "Pt", "Pt", "Pt", "Pt"], "positions_angstrom": [[-5.745, 4.127, 5.501], [-1.915, 4.127, 5.501], [-9.575, 4.127, 5.501], [-5.745, 1.294, 5.5], [-1.915, 1.294, 5.5], [-9.575, 1.294, 5.5], [-7.66, 0.002, 5.657], [-3.83, 0.002, 5.657], [-0.0, 0.002, 5.657], [-7.66, 1.362, 7.443], [-3.83, 1.362, 7.443], [-0.0, 1.362, 7.443], [-7.66, 4.058, 7.443], [-3.83, 4.058, 7.443], [-0.0, 4.058, 7.443], [-5.745, 2.71, 7.361], [-1.915, 2.71, 7.361], [-9.574, 2.71, 7.361], [-5.745, 4.062, 9.341], [-1.915, 4.062, 9.341], [-9.574, 4.062, 9.341], [-5.745, 1.354, 9.341], [-1.915, 1.354, 9.341], [-9.574, 1.354, 9.341], [-7.66, 0.0, 9.342], [-3.83, 0.0, 9.342], [0.0, 0.0, 9.342], [-7.682, 1.351, 11.302], [-3.867, 1.354, 11.268], [0.055, 1.352, 11.287], [-7.658, 4.055, 11.271], [-3.853, 4.051, 11.255], [0.014, 4.051, 11.254], [-5.748, 2.708, 11.306], [-1.92, 2.702, 11.309], [-9.575, 2.722, 11.298], [-5.751, 4.092, 13.247], [-1.921, 4.09, 13.164], [-9.573, 4.104, 13.228], [-5.77, 1.328, 13.302], [-1.917, 1.301, 13.16], [-9.555, 1.335, 13.407], [-7.652, -0.018, 13.116], [-3.81, -0.009, 13.082], [-0.041, -0.018, 13.092], [-9.162, 4.1, 15.782], [-6.281, 4.099, 15.794], [-3.422, 4.096, 15.98], [-12.012, 4.095, 15.972], [-9.124, 6.816, 15.722], [-6.236, 6.813, 15.759], [-3.411, 6.808, 15.974], [-12.019, 6.807, 15.967], [-10.532, 5.452, 17.799], [-7.725, 5.451, 17.719], [-4.907, 5.45, 17.809], [-1.972, 5.449, 17.846], [-10.535, 2.738, 17.803], [-7.727, 2.73, 17.728], [-4.904, 2.74, 17.814], [-1.972, 2.742, 17.849], [-9.159, 4.093, 19.758], [-6.286, 4.093, 19.758], [-3.414, 4.093, 19.758], [-12.031, 4.093, 19.758], [-9.159, 6.802, 19.758], [-6.286, 6.802, 19.758], [-3.414, 6.802, 19.758], [-12.031, 6.802, 19.758], [-10.595, 5.448, 21.721], [-7.723, 5.448, 21.721], [-4.85, 5.448, 21.721], [-1.978, 5.448, 21.721], [-10.595, 2.739, 21.721], [-7.723, 2.739, 21.721], [-4.85, 2.739, 21.721], [-1.978, 2.739, 21.721]]}, "structure_relaxed_by_DFT": {"cell_angstrom": [[0.0, 5.416, 0.0], [-11.489, 0.0, 0.0], [0.0, 0.0, 27.221]], "elements": ["F", "F", "F", "F", "F", "F", "Ca", "Ca", "Ca", "F", "F", "F", "F", "F", "F", "Ca", "Ca", "Ca", "F", "F", "F", "F", "F", "F", "Ca", "Ca", "Ca", "F", "F", "F", "F", "F", "F", "Ca", "Ca", "Ca", "F", "F", "F", "F", "F", "F", "Ca", "Ca", "Ca", "Pt", "Pt", "Pt", "Pt", "Pt", "Pt", "Pt", "Pt", "Pt", "Pt", "Pt", "Pt", "Pt", "Pt", "Pt", "Pt", "Pt", "Pt", "Pt", "Pt", "Pt", "Pt", "Pt", "Pt", "Pt", "Pt", "Pt", "Pt", "Pt", "Pt", "Pt", "Pt"], "positions_angstrom": [[-5.745, 4.127, 5.501], [-1.915, 4.127, 5.501], [-9.575, 4.127, 5.501], [-5.745, 1.294, 5.5], [-1.915, 1.294, 5.5], [-9.575, 1.294, 5.5], [-7.66, 0.002, 5.657], [-3.83, 0.002, 5.657], [-0.0, 0.002, 5.657], [-7.66, 1.362, 7.443], [-3.83, 1.362, 7.443], [-0.0, 1.362, 7.443], [-7.66, 4.058, 7.443], [-3.83, 4.058, 7.443], [-0.0, 4.058, 7.443], [-5.745, 2.71, 7.361], [-1.915, 2.71, 7.361], [-9.574, 2.71, 7.361], [-5.745, 4.062, 9.341], [-1.915, 4.062, 9.341], [-9.574, 4.062, 9.341], [-5.745, 1.354, 9.341], [-1.915, 1.354, 9.341], [-9.574, 1.354, 9.341], [-7.66, 0.0, 9.342], [-3.83, 0.0, 9.342], [0.0, 0.0, 9.342], [-7.674, 1.358, 11.255], [-3.852, 1.36, 11.242], [0.036, 1.36, 11.252], [-7.657, 4.056, 11.243], [-3.851, 4.054, 11.241], [0.016, 4.055, 11.237], [-5.746, 2.707, 11.295], [-1.916, 2.707, 11.299], [-9.574, 2.716, 11.287], [-5.763, 4.103, 13.197], [-1.915, 4.111, 13.123], [-9.563, 4.115, 13.176], [-5.768, 1.317, 13.2], [-1.914, 1.304, 13.121], [-9.553, 1.33, 13.267], [-7.656, -0.006, 13.057], [-3.813, -0.0, 13.055], [-0.025, -0.004, 13.058], [-9.154, 4.079, 15.745], [-6.304, 4.078, 15.746], [-3.431, 4.084, 15.896], [-12.011, 4.083, 15.884], [-9.138, 6.797, 15.705], [-6.284, 6.796, 15.738], [-3.428, 6.796, 15.892], [-12.016, 6.796, 15.882], [-10.548, 5.442, 17.721], [-7.728, 5.444, 17.681], [-4.898, 5.44, 17.728], [-1.974, 5.44, 17.75], [-10.547, 2.729, 17.727], [-7.728, 2.729, 17.685], [-4.898, 2.732, 17.734], [-1.975, 2.732, 17.756], [-9.16, 4.087, 19.641], [-6.287, 4.087, 19.641], [-3.415, 4.087, 19.641], [-12.032, 4.087, 19.641], [-9.16, 6.795, 19.641], [-6.287, 6.795, 19.641], [-3.415, 6.795, 19.641], [-12.032, 6.795, 19.641], [-10.596, 5.441, 21.604], [-7.724, 5.441, 21.604], [-4.851, 5.441, 21.604], [-1.979, 5.441, 21.604], [-10.596, 2.733, 21.604], [-7.724, 2.733, 21.604], [-4.851, 2.733, 21.604], [-1.979, 2.733, 21.604]]}, "run_times": ["search of a film's placings with PET-MAD (77 atoms): 84 s on 16 vCPUs (AMD EPYC).", "r²SCAN+rVV10 relaxation of a slab, 5 runs (32 to 77 atoms): 38 to 317 s each on 16 vCPUs (AMD EPYC, Intel Xeon).", "r²SCAN+rVV10 levels of a slab (77 atoms): 56 s on 16 vCPUs (AMD EPYC)."]}